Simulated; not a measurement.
{"formula": "AuTl2", "space_group": "I4/mcm", "property": "plasma frequency and Fermi velocity", "method": {"name": "r²SCAN", "program": "The DFT code and BoltzTraP2 26.3.1", "known_error": "In our tests on 28 metals, its plasma frequencies missed the measured ones by 13% in the median and were mostly too high, most of all in the magnets Fe and FeSn, at 1.7 and 2.6 times the measured."}, "notes": ["BoltzTraP2 interpolated the bands from 876 irreducible k-points. The sums over the Fermi surface are at 300 K, without spin–orbit coupling. The plasma frequency is Drude's, unscreened. All electrons are taken to have one mean free path λ, which isn't calculated. Correlations that make electrons heavier are left out."], "values": {"plasma_frequency_eV": 5.24, "rms_fermi_velocity_1e5_m_per_s": 9.0, "resistivity_times_mean_free_path_1e-16_ohm_m2": 17.4, "lowest_plasma_frequency_eV": 4.56, "highest_plasma_frequency_eV": 5.55, "resistivity_times_mean_free_path_along_best_axis_1e-16_ohm_m2": 16.0, "resistivity_times_mean_free_path_along_worst_axis_1e-16_ohm_m2": 21.2}, "structure": {"cell": {"a": 7.345, "c": 5.691}, "sites": [["Au", "4a", 0, 0, 0.25], ["Tl", "8h", 0.1549, 0.6549, 0]], "relaxed_in": "r²SCAN", "starting_structure": "a calculated one from the Materials Project"}, "ground_state": {"method": "r²SCAN", "program": "dft", "energy_above_hull_meV_per_atom": 21, "magnetic_order": "none"}, "notes_on_the_results": {"notes": ["The plasma frequency is 5.55 eV in the ab plane and 4.56 along c, with a root mean square of 5.24. On their own k-mesh, these sums have 0.33 states per eV and atom at the Fermi level.", "The resistivity times λ is 16.0 × 10⁻¹⁶ Ω m² in the ab plane and 21.2 along c, with a harmonic mean of 17.4.", "The remaining notes are on the crystal's structure and ground state.", "The crystal lies 21 meV per atom above another structure of this formula, one built by analogy with a form of AuIn₂, in space group Fm-3m."]}, "run_times": {"this_property": ["r²SCAN single point with band energies, 2 runs (6 atoms, 7×7×7 k-mesh): 15 s (bands at 59 k-points) and 21 s (bands at 138 k-points) on 4 vCPUs (AMD EPYC).", "r²SCAN single point with band energies, 5 runs (6 atoms, 7×7×7 k-mesh): from 8 s (bands at 349 k-points) to 21 s (bands at 320 k-points) on 16 vCPUs (AMD EPYC), summing to 70 s.", "BoltzTraP2, band interpolation and Boltzmann transport, 4 runs (6 atoms, 6 bands): from 11 s (59 irreducible k-points) to 16 s (876 irreducible k-points) on 4 vCPUs (Intel Xeon), summing to 55 s.", "Together these used 25 vCPU-minutes."]}}